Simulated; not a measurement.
{"formula": "In8GaSn6", "space_group": "R-3", "property": "electric field gradients and quadrupole couplings", "method": {"name": "r²SCAN", "program": "dft", "known_error": "In our tests on 74 crystals, 83 quadrupole couplings of various elements lay typically 10% from the measured ones, and within 25% four times in five, though small ones can be far off."}, "notes": ["The gradients are for atoms at rest. Vzz is the tensor's principal value of largest size. A coupling is the size of eQVzz/h, for the isotope's tabulated quadrupole moment Q (Stone, IAEA, INDC(NDS)-0833, 2021). A site's number counts its element's sites in the structure's order.", "Spin–orbit coupling is left out, which can move the gradients at and beside In and Sn. In our tests it moved some heavy elements' by next to nothing, and Bi's in Bi₂Se₃ by over half.", "The remaining notes are on the crystal's structure and ground state.", "r²SCAN puts grey tin, the reference for Sn, about 0.1 eV per atom too far below white tin, the metal (against the real difference in Mehl et al., arXiv:2010.07168). So a metal's formation energy can be about 0.1 eV too high for each Sn atom, as our fit to measured intermetallics also finds, with a wide scatter. That changes its energy above the hull only where elemental Sn is a competing phase."], "caution": "Some of these results are doubtful; see the notes after them.", "structure": {"cell": {"a": 8.825, "c": 18.383}, "sites": [["In", "6c", 0, 0, 0.4187], ["In", "18f", 0.0706, 0.2459, 0.1475], ["Ga", "3a", 0, 0, 0], ["Sn", "18f", 0.0859, 0.7962, 0.6945]], "relaxed_in": "r²SCAN", "starting_structure": "a calculated one from the Alexandria database"}, "values": {"sites": {"In1": {"Vzz_1e21_V_per_m2": -6.77, "asymmetry": 0.0, "isotope": "115In", "quadrupole_coupling_size_MHz": 126, "highest_NQR_line_MHz": 21.1}, "In2": {"Vzz_1e21_V_per_m2": -1.3, "asymmetry": 0.54, "isotope": "115In", "quadrupole_coupling_size_MHz": 24.3, "highest_NQR_line_MHz": 3.95}, "Ga": {"Vzz_1e21_V_per_m2": 4.81, "asymmetry": 0.0, "Vzz_axis": "along c", "isotope": "69Ga", "quadrupole_coupling_size_MHz": 19.9, "highest_NQR_line_MHz": 9.95}, "Sn": {"Vzz_1e21_V_per_m2": 2.55, "asymmetry": 0.6}}}, "ground_state": {"method": "r²SCAN", "program": "dft", "energy_above_hull_meV_per_atom": 111, "magnetic_order": "none"}, "notes_on_the_results": {"notes": ["By Löwdin's projections, Ga's p orbital along the axis of Vzz holds 0.58 electrons, and the two across it 0.65 each on average. These counts move charge from anions to cations, so they compare only between sites with like neighbours, and to about 0.03 electron. In our tests an imbalance of under 0.2 electron followed the gradient poorly.", "At In1, In2 and Sn, a coarser mesh of k-points may change the gradient by up to a quarter, or by 0.04 × 10²¹ V/m² where it is small.", "The remaining notes are on the crystal's structure and ground state.", "Started from a learned potential's guess instead, DFT relaxes the crystal into another form, with space group R-3m and 27.37 Å³ per atom, which is 4 meV per atom lower."]}, "run_times": {"this_property": ["r²SCAN single point with electric field gradients, 2 runs (15 atoms): 16 s (8×8×8 k-mesh) and 20 s (324 k-points) on 16 vCPUs.", "r²SCAN single point (15 atoms, 324 k-points): 20 s on 16 vCPUs (AMD EPYC).", "Together these used 15 vCPU-minutes."]}}